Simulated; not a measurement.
{"formula": "MgIrIn", "space_group": "P4_2/mmc", "property": "relaxed structure and formation energy", "method": {"name": "r²SCAN", "program": "our DFT code", "known_error": "On alloys and other crystals with few anions or none in our tests, it missed measured formation enthalpies by 0.05 eV per atom and volumes by 1.5% on average. Its competing phases and elements may have used any of our builds. Put on one zero, their energies agreed within 0.13 meV per atom in nine of ten, but about one magnetic run in fifty ended in another state."}, "notes": ["A learned potential took the relaxation's first steps, and DFT finished it. No distortion of lower symmetry was looked for, except any that an order of spins or orbitals brings, so the crystal may be unstable against one.", "The values with spin–orbit coupling rest on a further run, with no atom moved. All the others leave it out. In our tests on six compounds, our DFT code and VASP differed by 0.01 eV per atom on average in the coupling's effect on the formation energy.", "The hull is built from a list of measured and predicted phases of these elements, in the same method. Most of those were relaxed by a learned potential and then loosely by DFT, which in a few left the potential's cell as it was.", "In our tests the cohesive energies of 22 transition metals missed by 0.4 eV per atom on average, and a compound carries its elements' errors in proportion.", "The states at the Fermi level are averaged over about 0.1 eV.", "The formation energy is relative to hcp Mg, fcc Ir and tetragonal In."], "caution": "Some of these results are doubtful; see the notes after them.", "structure": {"cell": {"a": 4.55, "c": 5.913}, "sites": [["Mg", "2c", 0, 0.5, 0], ["Ir", "2e", 0, 0, 0.25], ["In", "2d", 0, 0.5, 0.5]], "relaxed_in": "r²SCAN", "before_relaxation": {"source": "a guess, made by putting other elements into another crystal's structure, and relaxing or resizing it with learned potentials", "space_group": "P4_2/mmc", "cell": {"a": 4.52, "c": 5.996}, "sites": [["Mg", "2c", 0, 0.5, 0], ["Ir", "2e", 0, 0, 0.25], ["In", "2d", 0, 0.5, 0.5]]}}, "values": {"formation_energy_eV_per_atom": -0.412, "energy_above_hull_meV_per_atom": 0, "cohesive_energy_eV_per_atom": 4.16, "band_gap_eV": 0.0, "states_at_fermi_level_per_eV_per_atom": 0.3, "unenhanced_sommerfeld_coefficient_mJ_per_K2_per_mol_of_atoms": 0.72, "density_g_per_cm3": 8.99, "volume_Å3_per_atom": 20.4, "magnetic_order": "none", "formation_energy_with_spin_orbit_eV_per_atom": -0.396, "band_gap_with_spin_orbit_eV": 0.0, "states_at_fermi_level_with_spin_orbit_per_eV_per_atom": 0.33, "dimensions_of_bonding": 3, "is_polar": false, "nearest_neighbours_Å": {"Ir–In": 2.71, "Mg–Ir": 2.71}, "neighbours": {"Mg": "4 Ir at 2.71 Å and 6 In (2 at 2.96 and 4 at 3.22 Å)", "Ir": "4 Mg at 2.71 Å, 4 In at 2.71 Å and 2 Ir at 2.96 Å", "In": "4 Ir at 2.71 Å and 6 Mg (2 at 2.96 and 4 at 3.22 Å)"}, "lowest_mixture_of_other_formulas": [{"formula": "MgIrIn2", "space_group": "Pnma", "share_of_atoms": 0.667, "formation_energy_eV_per_atom": -0.338, "structure_is_by_analogy": true}, {"formula": "MgIr", "space_group": "Cmce", "share_of_atoms": 0.333, "formation_energy_eV_per_atom": -0.401, "structure_is_from": "the Materials Project"}], "energy_above_that_mixture_meV_per_atom": -53}, "notes_on_the_results": {"notes": ["Learned potentials relaxed some other structures of this formula and put them higher, and DFT didn't calculate them, so one may still be lower. The nearest is in space group Pmmm, and is estimated to lie about 30 meV per atom higher.", "The relaxed crystal is itself among the listed phases, one built by analogy with a form of MgRhIn.", "No lower state came from starting with parallel spins."]}, "run_times": {"relaxation_and_ground_state": ["The learned potential PET-MAD, first guess at the structure, which DFT may not use (6 atoms): 6 s on 4 vCPUs (AMD EPYC).", "Our DFT code, r²SCAN single point, 5 runs (6 atoms): from 4 s (256 k-points, light settings) to 15 s (720 k-points) on 4 vCPUs, summing to 42 s.", "Our DFT code, r²SCAN relaxation (6 atoms, 288 k-points, 4 steps): 11 s on 4 vCPUs (AMD EPYC).", "Our DFT code, r²SCAN single point with band energies (6 atoms, 360 k-points, bands at 165 k-points): 13 s on 4 vCPUs (AMD EPYC).", "Our DFT code, r²SCAN single point with density of states (6 atoms, 245 k-points, 1,960-point k-mesh for the density of states): 9 s on 4 vCPUs (AMD EPYC).", "Our DFT code, r²SCAN+SOC single point with density of states (6 atoms, 245 k-points, 1,960-point k-mesh for the density of states): 16 s on 16 vCPUs (AMD EPYC).", "Together these used 9.7 vCPU-minutes."]}}